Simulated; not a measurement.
{"material": "amorphous SiO₂/largely crystalline HfO₂ with an oxide layer of 50% Ba and 50% La", "family": "dipole layers between amorphous silica and largely crystalline hafnia", "design": {"dopant": "Ba", "codopant": "La", "share": 50}, "added_cations_1e14_per_cm2": {"Ba": 3.63, "La": 3.63}, "method": "Learned potentials made this structure. NEP89 quenched the two films, and PET-MAD relaxed them, and then, with every mass set to 25 u, melted the middle of the stack at 5000 K, held it at 3200 K for 4.5 ps, cooled it to 1400 K in 9 ps and then to 100 K, and relaxed it. r²SCAN at 500 eV (PAW, Γ point, dipole correction) then relaxed it for up to 12 steps, towards 0.12 eV/Å. Atoms tagged 0 stayed where the potentials put them, and those tagged 2 moved as one body. The undoped stacks' and crystalline oxides' values were calculated beforehand in the DFT code, with the same PAW files. A threshold shift is the vacuum step of a blank, which is the same stack with a layer of HfO₂, less this stack's.", "check_against_measurements": "This method missed its check: for six elements, differences between mean shifts were 0.32 V off, where 0.25 was allowed and predicting no change gives 0.44. That supports a large change's direction, and not its size. The other quantities are unchecked. No measured shift was compared for Ba.", "limits": "There is no silicon channel, gate metal or fixed charge, and the layer was put at the interface by hand. The potentials have no explicit long-range electrostatics. PET-MAD's energies favour large dipoles more than r²SCAN's do, so it probably exaggerates differences between layers. The slab's free faces can set its gap. The melt's height is fixed by an assumed volume for each oxide, which the added thickness mostly repeats.", "note": "This is one small glass. Its step scatters from glass to glass by 0.6 to 1.2 V, depending on the layer, so only the mean of many is a prediction. A state's shares are as the DFT code divides it among the atoms, and another division would give other shares.", "zero_of_the_shifts": "The blank only adds HfO₂ to HfO₂, which should shift nothing, yet its vacuum step lies 0.26 ± 0.05 V from that of the stack with no layer, for an unknown cause. So the zero of these shifts is unsure by about that much, and those from the blank were mostly more negative than the measured ones.", "threshold_shift_of_all_cells_V": {"mean": -1.017, "standard_error": 0.071, "cells": 128, "mean_from_the_stack_with_no_layer": -0.752}, "r2SCAN": {"vacuum_step_hafnia_less_silica_eV": -0.419, "slab_gap_eV": 4.186, "highest_filled_state_shares": {"Si": 0.0, "O": 0.95, "Hf": 0.04, "La": 0.0, "Ba": 0.0}, "lowest_empty_state_shares": {"Si": 0.03, "O": 0.44, "Hf": 0.46, "La": 0.06, "Ba": 0.01}, "threshold_shift_V": -1.275, "largest_force_left_eV_per_angstrom": 0.157, "dopants": {"Ba": {"effective_coordination_number": 6.09, "oxygen_bond_angstrom": 2.735, "share_of_its_oxygens_on_Si": 0.55, "share_of_its_oxygens_on_Hf": 0.55}, "La": {"effective_coordination_number": 5.63, "oxygen_bond_angstrom": 2.454, "share_of_its_oxygens_on_Si": 0.45, "share_of_its_oxygens_on_Hf": 0.7}}, "Si_O_Si_bridges": 40, "oxygens_on_one_Si": 16, "O_O_bonds": 0}, "structure_from_the_learned_potentials": {"cell_angstrom": [10.5, 10.5, 30.0], "elements": "Si O O O O O Si O O O O O Si Si O Si O O O Si O O O Si O Si Si Si O O Si Si O Si Si Si O O O Si Si O Si O O Si O O O O O Si O Si O O O O Si O Si O Si O O O O O O O O O O O O O O O Hf Hf O O O O O Hf Hf Hf Hf O O O O O O O Hf O Hf Hf O Hf O Hf Hf O O O O O Hf O O O O O O Hf O O O Hf O O Hf Hf O Hf O O Hf O Hf Hf O Hf O O O O O O Hf Hf O La O O La Ba Ba O Ba La La O Ba O O O O O", "tags": "110111110011111110000100100001110110001000001000001010101010001011100111111222121221212111212211212222212221112112122112121111122212212211122211111111111111111111", "positions_angstrom": [[4.141, 4.639, 14.688], [8.221, 3.229, 11.634], [5.498, 1.942, 7.942], [7.886, 9.433, 11.461], [3.098, 3.554, 14.063], [5.262, 9.457, 12.024], [2.107, 6.11, 9.55], [1.366, 7.144, 16.409], [8.62, 5.064, 6.843], [3.021, 6.167, 8.149], [1.544, 4.56, 9.623], [6.329, 0.888, 10.72], [6.402, 9.74, 10.894], [5.273, 2.098, 10.981], [8.666, 9.436, 15.877], [6.417, 6.003, 13.365], [7.111, 5.627, 11.942], [2.45, 4.68, 5.94], [6.457, 4.384, 8.171], [3.416, 8.642, 6.404], [3.221, 0.674, 7.582], [7.977, 5.414, 9.607], [1.993, 8.897, 7.199], [6.089, 3.212, 7.12], [0.174, 9.159, 12.336], [8.752, 9.887, 7.465], [2.376, 6.126, 6.634], [6.188, 8.374, 7.954], [5.011, 3.895, 6.117], [1.931, 2.904, 11.794], [1.561, 5.904, 15.377], [2.989, 2.414, 12.922], [9.232, 0.253, 6.165], [7.352, 4.318, 10.895], [0.819, 3.632, 10.791], [0.744, 7.982, 7.726], [3.233, 3.182, 7.935], [9.786, 8.64, 7.637], [0.898, 7.309, 9.223], [7.53, 5.58, 7.958], [8.826, 3.444, 6.744], [0.48, 1.343, 7.782], [0.002, 1.269, 6.223], [3.533, 9.895, 5.373], [2.68, 6.681, 10.919], [3.462, 3.5, 6.336], [7.404, 2.807, 6.272], [4.726, 8.61, 7.337], [8.807, 0.345, 8.784], [3.287, 2.171, 5.429], [6.408, 7.59, 13.61], [3.953, 1.818, 8.484], [5.156, 4.068, 15.744], [2.821, 0.724, 5.976], [1.268, 9.772, 15.162], [9.991, 2.781, 5.816], [4.523, 2.118, 12.43], [9.069, 2.975, 8.286], [7.756, 6.156, 16.018], [6.768, 6.92, 7.536], [9.789, 1.638, 8.843], [0.836, 6.633, 6.796], [2.691, 10.496, 14.861], [7.237, 9.408, 7.291], [3.964, 1.696, 10.056], [0.026, 2.186, 10.225], [7.702, 4.963, 17.107], [3.229, 7.18, 5.722], [1.272, 0.677, 5.462], [10.455, 4.694, 11.586], [5.886, 3.567, 10.623], [6.171, 8.78, 9.549], [10.219, 5.38, 20.503], [3.063, 1.907, 20.864], [1.815, 3.72, 18.877], [10.077, 5.373, 24.578], [2.02, 5.379, 24.617], [7.588, 3.631, 22.809], [10.456, 8.592, 16.383], [0.872, 0.124, 24.198], [1.455, 6.678, 18.958], [10.114, 3.623, 22.62], [2.021, 8.872, 24.617], [9.521, 2.978, 18.531], [4.822, 5.385, 24.559], [9.887, 9.604, 19.575], [3.452, 8.878, 23.082], [7.87, 2.006, 19.202], [3.523, 3.824, 19.732], [8.358, 0.144, 18.205], [4.823, 1.884, 24.56], [0.647, 0.746, 19.804], [10.114, 7.125, 22.621], [4.863, 7.13, 22.6], [8.717, 1.856, 20.967], [6.728, 2.02, 17.112], [8.705, 5.381, 23.105], [3.879, 9.082, 20.966], [8.704, 1.881, 23.105], [0.872, 7.126, 24.199], [7.59, 7.133, 22.809], [6.113, 0.133, 24.192], [4.822, 8.882, 24.556], [2.454, 10.469, 20.381], [0.874, 3.624, 24.199], [2.334, 0.125, 22.799], [4.862, 3.628, 22.604], [6.675, 7.274, 16.467], [7.415, 5.464, 14.541], [4.311, 2.613, 18.169], [6.114, 3.632, 24.192], [9.174, 8.02, 18.272], [8.162, 9.201, 20.796], [7.262, 5.383, 24.622], [0.513, 9.715, 17.818], [2.336, 3.628, 22.802], [10.077, 8.881, 24.577], [5.722, 9.369, 13.963], [6.043, 10.002, 16.42], [2.024, 1.874, 24.617], [6.014, 8.531, 19.07], [6.114, 7.132, 24.189], [6.69, 3.53, 19.413], [3.363, 10.361, 18.631], [5.918, 3.994, 17.645], [7.835, 0.779, 15.862], [1.071, 6.369, 13.895], [3.454, 1.877, 23.085], [7.265, 1.884, 24.627], [7.586, 0.134, 22.81], [4.832, 0.8, 17.667], [7.262, 8.884, 24.623], [3.452, 5.38, 23.085], [6.061, 9.644, 20.712], [2.334, 7.128, 22.798], [8.704, 8.883, 23.103], [0.968, 8.784, 20.61], [2.846, 5.359, 20.983], [9.299, 1.627, 14.848], [4.861, 0.131, 22.604], [10.082, 1.875, 24.573], [10.112, 0.121, 22.618], [1.185, 6.67, 20.84], [7.382, 8.767, 17.643], [3.708, 9.328, 14.288], [2.102, 8.021, 12.707], [3.439, 0.771, 16.056], [7.09, 0.301, 14.002], [10.213, 5.404, 18.071], [3.658, 7.476, 18.017], [9.347, 7.202, 11.101], [0.84, 4.576, 15.958], [9.658, 4.145, 13.883], [9.257, 0.386, 12.662], [0.347, 2.95, 20.573], [9.275, 6.698, 15.943], [1.066, 1.802, 17.14], [3.213, 5.806, 15.349], [4.568, 5.144, 18.604], [6.003, 0.69, 19.558], [4.946, 5.359, 13.45], [2.381, 1.06, 13.619]]}, "structure_after_r2SCAN": {"cell_angstrom": [10.5, 10.5, 30.0], "elements": "Si O O O O O Si O O O O O Si Si O Si O O O Si O O O Si O Si Si Si O O Si Si O Si Si Si O O O Si Si O Si O O Si O O O O O Si O Si O O O O Si O Si O Si O O O O O O O O O O O O O O O Hf Hf O O O O O Hf Hf Hf Hf O O O O O O O Hf O Hf Hf O Hf O Hf Hf O O O O O Hf O O O O O O Hf O O O Hf O O Hf Hf O Hf O O Hf O Hf Hf O Hf O O O O O O Hf Hf O La O O La Ba Ba O Ba La La O Ba O O O O O", "tags": "110111110011111110000100100001110110001000001000001010101010001011100111111222121221212111212211212222212221112112122112121111122212212211122211111111111111111111", "positions_angstrom": [[3.909, 4.767, 14.314], [8.282, 2.987, 11.352], [5.498, 1.942, 7.942], [7.799, 9.278, 11.436], [2.983, 3.492, 13.892], [5.124, 9.446, 12.018], [2.094, 6.131, 9.537], [1.168, 7.274, 16.022], [8.62, 5.064, 6.843], [3.021, 6.167, 8.149], [1.462, 4.611, 9.562], [6.398, 0.787, 10.709], [6.306, 9.627, 10.927], [5.356, 2.019, 10.92], [8.502, 9.576, 15.498], [6.286, 5.915, 13.069], [7.221, 5.358, 11.864], [2.45, 4.68, 5.94], [6.457, 4.384, 8.171], [3.416, 8.642, 6.404], [3.221, 0.674, 7.582], [8.052, 5.363, 9.555], [1.993, 8.897, 7.199], [6.089, 3.212, 7.12], [0.182, 9.456, 11.89], [8.752, 9.887, 7.465], [2.376, 6.126, 6.634], [6.188, 8.374, 7.954], [5.011, 3.895, 6.117], [2.107, 2.889, 11.52], [1.303, 6.174, 14.827], [3.062, 2.386, 12.715], [9.232, 0.253, 6.165], [7.433, 4.176, 10.713], [0.862, 3.603, 10.73], [0.744, 7.982, 7.726], [3.233, 3.182, 7.935], [9.786, 8.64, 7.637], [0.899, 7.331, 9.223], [7.53, 5.58, 7.958], [8.826, 3.444, 6.744], [0.48, 1.343, 7.782], [0.002, 1.269, 6.223], [3.533, 9.895, 5.373], [2.718, 6.704, 10.872], [3.462, 3.5, 6.336], [7.404, 2.807, 6.272], [4.726, 8.61, 7.337], [8.807, 0.345, 8.784], [3.287, 2.171, 5.429], [6.336, 7.499, 13.125], [3.953, 1.818, 8.484], [4.846, 4.451, 15.544], [2.821, 0.724, 5.976], [1.256, 9.87, 14.822], [9.991, 2.781, 5.816], [4.645, 2.205, 12.361], [9.069, 2.975, 8.286], [7.523, 6.443, 15.65], [6.768, 6.92, 7.536], [9.789, 1.638, 8.843], [0.836, 6.633, 6.796], [2.72, 10.537, 14.617], [7.237, 9.408, 7.291], [4.027, 1.575, 10.036], [0.068, 2.153, 10.19], [7.388, 5.508, 16.963], [3.229, 7.18, 5.722], [1.272, 0.677, 5.462], [10.477, 4.551, 11.622], [5.962, 3.455, 10.461], [6.085, 8.739, 9.538], [10.057, 5.58, 20.048], [2.862, 2.102, 20.427], [1.643, 3.948, 18.405], [9.906, 5.55, 24.131], [1.849, 5.556, 24.17], [7.417, 3.808, 22.362], [10.312, 8.783, 15.934], [0.701, 0.301, 23.751], [1.298, 6.926, 18.548], [9.944, 3.8, 22.173], [1.85, 9.05, 24.17], [9.33, 3.183, 18.049], [4.651, 5.562, 24.112], [9.759, 9.814, 19.159], [3.282, 9.055, 22.635], [7.707, 2.215, 18.773], [3.326, 4.027, 19.333], [8.172, 0.325, 17.759], [4.652, 2.062, 24.113], [0.493, 0.946, 19.353], [9.943, 7.302, 22.174], [4.692, 7.307, 22.153], [8.57, 2.026, 20.518], [6.58, 2.284, 16.71], [8.534, 5.558, 22.658], [3.695, 9.258, 20.529], [8.534, 2.058, 22.658], [0.702, 7.303, 23.752], [7.419, 7.31, 22.362], [5.942, 0.31, 23.745], [4.651, 9.06, 24.109], [2.284, 10.661, 19.961], [0.703, 3.802, 23.752], [2.163, 0.302, 22.352], [4.691, 3.805, 22.157], [6.486, 7.715, 15.795], [7.132, 5.461, 14.393], [4.172, 2.838, 17.834], [5.944, 3.809, 23.745], [9.044, 8.187, 17.865], [7.99, 9.394, 20.311], [7.091, 5.56, 24.175], [0.322, 9.928, 17.372], [2.166, 3.805, 22.355], [9.906, 9.058, 24.13], [5.783, 9.213, 14.021], [5.9, 10.201, 16.139], [1.853, 2.052, 24.17], [5.837, 8.662, 18.677], [5.944, 7.31, 23.742], [6.528, 3.705, 19.08], [3.219, 10.559, 18.234], [5.745, 4.272, 17.352], [7.69, 0.941, 15.529], [0.748, 6.856, 13.456], [3.283, 2.055, 22.638], [7.094, 2.061, 24.18], [7.415, 0.312, 22.363], [4.698, 1.03, 17.324], [7.091, 9.061, 24.176], [3.282, 5.557, 22.638], [5.878, 9.798, 20.306], [2.163, 7.305, 22.35], [8.533, 9.061, 22.656], [0.809, 8.995, 20.187], [2.619, 5.54, 20.565], [9.188, 1.729, 14.537], [4.69, 0.308, 22.156], [9.911, 2.052, 24.126], [9.942, 0.298, 22.171], [1.008, 6.866, 20.422], [7.261, 8.973, 17.334], [3.757, 9.297, 14.304], [2.138, 8.447, 12.323], [3.326, 0.996, 15.74], [6.907, 0.339, 13.749], [10.089, 5.65, 17.621], [3.467, 7.696, 17.558], [9.408, 7.173, 11.338], [0.64, 4.81, 15.397], [9.319, 4.149, 13.732], [9.041, 0.58, 12.216], [0.179, 3.157, 20.11], [9.056, 6.893, 15.486], [0.94, 2.013, 16.683], [2.938, 6.028, 14.646], [4.394, 5.39, 18.302], [5.866, 0.844, 19.157], [4.832, 5.238, 13.04], [2.524, 0.933, 13.236]]}, "run_times": ["melt and quench of 2 cells with the learned potential PET-MAD, 64 runs (162 atoms): 1,986 to 5,332 s each on 4 vCPUs (AMD EPYC, Intel Xeon).", "r²SCAN relaxation, 128 runs (162 atoms): 138 to 1,000 s each on 16 vCPUs (AMD EPYC, Intel Xeon).", "HSE06 single point, 4 runs (162 atoms): 457 to 751 s each on 16 vCPUs (AMD EPYC)."]}